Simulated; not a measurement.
{"formula": "La3Si6N11", "space_group": "P4bm", "property": "phonon spectrum", "method": {"name": "harmonic phonons by finite displacements in r²SCAN", "program": "The DFT code for the forces and phonopy 4.13 for the interpolation, with our own scripts for the force constants and sums", "known_error": "In our tests of r²SCAN on insulators without moments, the highest optical frequency at Γ, without any longitudinal shift, was typically 1.3% from the measured one (91 crystals) and the entropy at 298 K 1.2% (62), with nine in ten within about 6 and 4%, but one soft polar mode was 30% too low."}, "notes": ["The force constants are from frozen waves at 9 distinct wavevectors, on a superlattice that is at least 19 Å across.", "The LO–TO splitting is from Born charges and ε∞ found by perturbation theory with r²SCAN.", "The optical frequencies at Γ are without the shift of the longitudinal modes.", "The sums over the modes are given whether or not the crystal survives to each temperature, and leave out anharmonicity and thermal expansion.", "An instability between the calculated wavevectors could be missed, as could a weak one to a uniform strain.", "The Debye temperature is that of a Debye spectrum with the same mean frequency, and can lie far from the usual one, which rests on the sound waves.", "The dispersion's lines are in the reciprocal axes of the conventional cell, and run from Γ up to the wave that doubles the primitive cell. A point with * is interpolated, which is least sure for the lowest branches, and can make a real mode imaginary. At ζ = 0 the longitudinal modes have their shift for that direction. Only the lowest and the highest modes are listed, and … stands for the rest.", "The remaining notes are on the crystal's structure and ground state.", "The gap in r²SCAN is typically 20 to 30% too narrow, by our tests."], "structure": {"cell": {"a": 10.197, "c": 4.85}, "sites": [["La", "2a", 0, 0, 0], ["La", "4c", 0.181, 0.681, 0.0132], ["Si", "4c", 0.3833, 0.8833, 0.0442], ["Si", "8d", 0.0783, 0.2094, 0.5344], ["N", "2b", 0.5, 0, 0.0696], ["N", "4c", 0.3463, 0.8463, 0.6981], ["N", "8d", 0.0744, 0.233, 0.1817], ["N", "8d", 0.0799, 0.822, 0.6406]], "relaxed_in": "r²SCAN", "starting_structure": "a measured one from the Crystallography Open Database"}, "values": {"has_imaginary_modes": false, "highest_frequency_cm-1": 1163, "optical_frequencies_at_gamma_cm-1": [76, 76, 82, 99, 112, 115, 115, 117, 137, 144, 155, 155, 166, 166, 174, 182, 191, 193, 193, 198, 198, 211, 219, 229, 236, 241, 241, 251, 261, 261, 278, 285, 288, 296, 301, 301, 314, 314, 335, 348, 358, 358, 398, 399, 399, 403, 405, 417, 418, 418, 438, 439, 439, 445, 445, 469, 473, 473, 480, 484, 484, 484, 506, 518, 518, 540, 545, 545, 554, 561, 565, 567, 567, 585, 617, 617, 633, 638, 638, 641, 641, 671, 687, 702, 702, 704, 704, 704, 724, 745, 751, 813, 828, 828, 845, 852, 852, 855, 875, 920, 922, 927, 928, 928, 938, 938, 960, 969, 978, 980, 980, 988, 1000, 1000, 1033, 1144, 1144], "highest_longitudinal_frequency_at_gamma_cm-1": 1163, "frequencies_at_zone_boundary_cm-1": {"X": [61, 61, 75, 75, 84, 84, 100, 100, 112, 112, 130, 130, 142, 142, 158, 158, 171, 171, 182, 182, 193, 193, 204, 204, 213, 213, 221, 221, 244, 244, 254, 254, 274, 274, 288, 288, 309, 309, 314, 314, 324, 324, 364, 364, 375, 375, 385, 385, 409, 409, 411, 411, 429, 429, 445, 445, 457, 457, 467, 467, 481, 481, 495, 495, 507, 507, 511, 511, 535, 535, 554, 554, 557, 557, 582, 582, 591, 591, 622, 622, 637, 637, 652, 652, 688, 688, 696, 696, 703, 703, 724, 724, 745, 745, 823, 823, 846, 846, 854, 854, 872, 872, 923, 923, 925, 925, 935, 935, 959, 959, 973, 973, 986, 986, 996, 996, 1030, 1030, 1153, 1153], "M": [68, 68, 76, 76, 81, 81, 104, 104, 108, 108, 141, 141, 144, 144, 159, 159, 165, 165, 180, 180, 193, 193, 198, 198, 206, 206, 233, 233, 244, 244, 251, 251, 259, 259, 277, 277, 307, 307, 345, 345, 348, 348, 361, 361, 370, 370, 375, 375, 395, 395, 405, 405, 424, 424, 454, 454, 457, 457, 474, 474, 478, 478, 496, 496, 511, 511, 514, 514, 530, 530, 543, 543, 568, 568, 581, 581, 584, 584, 608, 608, 644, 644, 671, 671, 676, 676, 698, 698, 702, 702, 726, 726, 742, 742, 827, 827, 845, 845, 855, 855, 872, 872, 922, 922, 927, 927, 929, 929, 967, 967, 972, 972, 980, 980, 999, 999, 1031, 1031, 1153, 1153], "Z": [78, 79, 79, 93, 93, 101, 112, 120, 123, 124, 124, 126, 149, 149, 151, 166, 166, 170, 173, 190, 201, 201, 216, 222, 222, 231, 236, 244, 244, 249, 272, 277, 277, 294, 294, 294, 299, 316, 322, 322, 328, 359, 359, 361, 365, 373, 373, 373, 381, 383, 389, 389, 397, 406, 416, 431, 445, 451, 451, 460, 460, 482, 483, 483, 488, 500, 503, 503, 523, 533, 533, 537, 553, 553, 568, 577, 589, 604, 604, 628, 638, 639, 659, 659, 681, 692, 720, 720, 726, 743, 743, 760, 768, 803, 812, 824, 824, 844, 859, 859, 861, 896, 912, 919, 919, 919, 928, 939, 939, 964, 972, 981, 983, 983, 1014, 1014, 1024, 1034, 1128, 1128], "R": [79, 79, 92, 92, 103, 103, 107, 107, 123, 123, 137, 137, 148, 148, 157, 157, 162, 162, 171, 171, 213, 213, 218, 218, 231, 231, 246, 246, 253, 253, 266, 266, 279, 279, 293, 293, 304, 304, 324, 324, 344, 344, 354, 354, 366, 366, 371, 371, 386, 386, 395, 395, 406, 406, 429, 429, 441, 441, 451, 451, 469, 469, 484, 484, 498, 498, 503, 503, 526, 526, 536, 536, 556, 556, 574, 574, 584, 584, 627, 627, 639, 639, 664, 664, 677, 677, 723, 723, 736, 736, 750, 750, 780, 780, 818, 818, 838, 838, 859, 859, 874, 874, 915, 915, 921, 921, 934, 934, 955, 955, 978, 978, 985, 985, 1011, 1011, 1027, 1027, 1129, 1129], "A": [85, 85, 87, 87, 92, 92, 119, 119, 123, 123, 134, 134, 143, 143, 161, 161, 165, 165, 187, 187, 210, 210, 212, 212, 220, 220, 245, 245, 256, 256, 260, 260, 286, 286, 303, 303, 313, 313, 313, 313, 327, 327, 360, 360, 363, 363, 376, 376, 394, 394, 399, 399, 411, 411, 429, 429, 432, 432, 455, 455, 463, 463, 480, 480, 492, 492, 498, 498, 532, 532, 540, 540, 559, 559, 579, 579, 582, 582, 628, 628, 636, 636, 665, 665, 676, 676, 717, 717, 737, 737, 767, 767, 767, 767, 819, 819, 836, 836, 864, 864, 868, 868, 917, 917, 919, 919, 931, 931, 970, 970, 972, 972, 982, 982, 1006, 1006, 1029, 1029, 1129, 1129]}, "dispersion_cm-1": {"(ζ, 0, 0)": {"ζ = 0": [0, 0, 0, 76, 76, 82, 99, 112, 115, 117, 118, 137, 144, 155, 156, 166, 169, 174, "…", 1000, 1028, 1033, 1144, 1163], "ζ = 1/4*": [35, 43, 63, 73, 77, 82, 101, 105, 110, 117, 121, 137, 139, 153, 158, "…", 999, 1029, 1032, 1147, 1160], "ζ = 1/2": [61, 61, 75, 75, 84, 84, 100, 100, 112, 112, 130, 130, 142, 142, 158, 158, 171, 171, 182, 182, 193, 193, 204, 204, 213, 213, 221, 221, 244, 244, "…", 973, 973, 986, 986, 996, 996, 1030, 1030, 1153, 1153]}, "(ζ, ζ, 0)": {"ζ = 0": [0, 0, 0, 76, 76, 82, 99, 112, 115, 117, 118, 137, 144, 155, 156, 166, 169, 174, "…", 1000, 1028, 1033, 1144, 1163], "ζ = 1/4*": [47, 47, 73, 76, 80, 93, 96, 104, 111, 116, 118, 137, 138, 153, 158, "…", 998, 1029, 1032, 1148, 1158], "ζ = 1/2": [68, 68, 76, 76, 81, 81, 104, 104, 108, 108, 141, 141, 144, 144, 159, 159, 165, 165, 180, 180, 193, 193, 198, 198, 206, 206, 233, 233, 244, 244, "…", 972, 972, 980, 980, 999, 999, 1031, 1031, 1153, 1153]}, "(0, 0, ζ)": {"ζ = 0": [0, 0, 0, 76, 76, 82, 103, 112, 115, 115, 117, 137, 144, 155, 155, 166, 166, 182, 191, 193, 193, 198, 198, "…", 988, 1000, 1000, 1030, 1033, 1144, 1144], "ζ = 1/4": [64, 64, 82, 84, 84, 95, 112, 116, 118, 118, 121, 129, 146, 151, 151, 170, 170, 176, 179, 191, "…", 985, 1007, 1007, 1030, 1033, 1136, 1136], "ζ = 1/2": [78, 79, 79, 93, 93, 101, 111, 120, 123, 124, 124, 126, 149, 149, 151, 166, 166, 170, 173, 190, "…", 983, 983, 1014, 1014, 1024, 1034, 1128, 1128]}}, "density_of_states": {"bin_width_cm-1": 100, "percent_of_modes": [5, 13, 13, 11, 13, 11, 7, 6, 7, 10, 3, 2]}, "mean_frequency_cm-1": 506, "mean_frequency_by_element_cm-1": {"La": 137, "Si": 531, "N": 594}, "debye_temperature_of_the_mean_frequency_K": 971, "widest_gap_cm-1": 94, "branch_groups": [{"branches": 94, "range_cm-1": [0, 803], "kinetic_energy_percent": {"N": 48, "Si": 33, "La": 19}}, {"branches": 20, "range_cm-1": [812, 988], "kinetic_energy_percent": {"N": 81, "Si": 19}}, {"branches": 2, "range_cm-1": [996, 1014], "kinetic_energy_percent": {"N": 85, "Si": 15}}, {"branches": 2, "range_cm-1": [1024, 1034], "kinetic_energy_percent": {"N": 80, "Si": 20}}, {"branches": 2, "range_cm-1": [1128, 1163], "kinetic_energy_percent": {"N": 83, "Si": 17}}], "zero_point_energy_meV_per_atom": 94.2, "vibrational_free_energy_meV_per_atom": {"50 K": 94, "100 K": 93, "200 K": 87, "298 K": 75, "600 K": 9, "1000 K": -130}, "vibrational_entropy_J_per_K_mol_atoms": {"50 K": 0.8, "100 K": 3.1, "200 K": 8.7, "298 K": 14.1, "600 K": 27.3, "1000 K": 38.9}, "isochoric_heat_capacity_J_per_K_mol_atoms": {"50 K": 1.9, "100 K": 5.3, "200 K": 11.4, "298 K": 15.6, "600 K": 21.5, "1000 K": 23.6}, "isochoric_specific_heat_at_298_K_J_per_g_K": 0.423, "mean_on_site_force_constant_N_per_m": {"La": 191, "Si": 557, "N": 356}, "rms_displacement_along_one_axis_at_298_K_Å": {"La": 0.066, "Si": 0.054, "N": 0.069}, "rms_displacement_along_one_axis_at_0_K_Å": {"La": 0.032, "Si": 0.038, "N": 0.052}, "rms_displacement_by_axis_at_298_K_Å": {"La": {"c": 0.08, "perpendicular to c": 0.058}, "Si": {"c": 0.054, "perpendicular to c": 0.053}, "N": {"c": 0.069, "perpendicular to c": 0.07}}}, "ground_state": {"method": "r²SCAN", "program": "dft", "energy_above_hull_meV_per_atom": 0, "magnetic_order": "none"}, "notes_on_the_results": {"notes": ["The zone's boundary is listed only where a wave doubles the cell. The softest mode there has 77% of its kinetic energy on La, 12% on Si and 11% on N, and moves the atoms mostly along c. La moves furthest."]}, "run_times": {"this_property": ["r²SCAN single point (40 atoms, 32 k-points): 37 s on 4 vCPUs (AMD EPYC).", "r²SCAN single point, 147 runs: from 17 s (40 atoms, 32 k-points) to 1.7 min (80 atoms, 16 k-points) on 16 vCPUs, summing to 96 min.", "r²SCAN single point, 64 runs (160 atoms): from 62 s to 93 s (both of those: 8 k-points) on 16 vCPUs (AMD EPYC), summing to 81 min.", "r²SCAN DFPT permittivity and Born charges with their ground state (40 atoms, 24 k-points, further k-points of its own for the field's response): 41 s on 16 vCPUs (AMD EPYC).", "phonopy, phonon spectrum and thermal properties from given force constants (40 atoms): 7 s on 4 vCPUs (AMD EPYC).", "phonopy, phonon density of states from given force constants (40 atoms): 4 s on 4 vCPUs (AMD EPYC).", "phonopy, phonon dispersion from given force constants (40 atoms): 3 s on 4 vCPUs (AMD EPYC).", "Together these used 47 vCPU-hours."]}}